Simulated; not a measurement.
{"formula": "Pd4AgB", "space_group": "Immm", "property": "optical response and colour of a metal", "method": {"name": "r²SCAN", "program": "dft", "known_error": "In our tests on 21 metals, its reflectance near 633 nm missed the measured one by 4 percentage points in the median, but by 19 to 28 in copper, TiN and AuAl₂, and in an earlier test by 38 in VN."}, "notes": ["The spectrum is that of independent particles, without local fields or spin–orbit coupling. The free electrons' damping isn't calculated, but taken as 0.1 eV. The transitions between bands are smeared by 0.1 eV, and their lifetimes, which would smooth peaks and dips, are left out.", "A reflectance is a flat surface's at normal incidence, and the colour is that of its mirror reflection in daylight. They and ε are means over polarisations. The film is free-standing and has that mean ε, and the sunlight is AM1.5G. The sphere is far smaller than the wavelength, and a value for a range is a mean over photon energy.", "The lowest plasmon is taken as the first energy at which ε₁ rises through zero with an ε₂ under 2, or under 5 if that zero is sharp."], "values": {"unscreened_plasma_energy_of_free_electrons_eV": 4.2, "least_unscreened_plasma_energy_over_polarisations_eV": 4.1, "polarisation_of_plasmon_and_onset": "none, as they are those of the mean ε", "lowest_plasmon_eV": null, "interband_onset_eV": null, "reflectance_percent": {"450 nm": 57, "550 nm": 63, "633 nm": 63, "650 nm": 63}, "permittivity_at_633_nm": {"ε1": -8.3, "ε2": 21}, "interband_ε2": {"0.5 eV": 76, "0.75 eV": 75, "1 eV": 48, "1.25 eV": 34, "1.5 eV": 26, "2 eV": 20, "3 eV": 9.7, "5 eV": 4.7}, "plasmonic_quality_−ε1/ε2_at_633_nm": 0.4, "colour_CIELAB": {"L*": 83, "a*": -1, "b*": 5, "C*": 5}, "sunlight_absorbed_by_an_opaque_piece_percent": 34, "daylight_through_a_10_nm_film_percent": 24, "width_of_hyperbolic_range_eV": 0.0, "absorption_of_a_small_sphere_in_water_um2_per_um3": {"400 to 700 nm": 19, "700 to 1350 nm": 4.4}, "mean_interband_ε2_from_800_to_2500_nm": 51}, "structure": {"cell": {"a": 4.842, "b": 5.559, "c": 12.624}, "sites": [["Pd", "4g", 0, 0.2567, 0], ["Pd", "4i", 0, 0, 0.1904], ["Pd", "8l", 0, 0.2486, 0.386], ["Ag", "4j", 0.5, 0, 0.3065], ["B", "4e", 0.3124, 0, 0]], "relaxed_in": "r²SCAN", "starting_structure": "a calculated one from the Alexandria database"}, "ground_state": {"method": "r²SCAN", "program": "dft", "energy_above_hull_meV_per_atom": 79, "magnetic_order": "none"}, "notes_on_the_results": {"notes": ["The free electrons' plasma energy is 4.20 eV (4.1 along a, 4.3 along b and 4.2 along c). The mean ε₁ first rises through zero at 6.40 eV, but with an ε₂ of 3.4 that is too damped to count as a plasmon. With such a loss a zero counts only if its width is under a fifth of its energy, and this one's width is 5.05 eV. The mean ε has no plasmon up to 24 eV.", "The mean ε₂ of the transitions between bands is already over 1 at 0.3 eV, the lowest energy that is looked at, so no onset is given.", "At 633 nm, by axis, ε is −2.0 + 19i along a, −10 + 22i along b and −13 + 20i along c. Depending on the polarisation, it reflects 55% along a, 65% along b and 68% along c, a contrast of 13 points.", "The absorption of a small sphere of it in water has no strong, clear peak between 0.5 and 5 eV, but rises to 96 μm² per μm³ by 5 eV. The sphere's plasmon needs ε₁ near −3.5 and a small ε₂.", "From 6.98 eV to 7.56 eV, ε₁ is negative for one polarisation and positive for another, and that is the widest of several such stretches. But to count as hyperbolic it has to be larger in size than ε₂ in both, and no such range is 0.05 eV wide. Within that stretch it comes nearest at 7.20 eV, where ε is 0.66 + 2.8i along a, −0.25 + 3.6i along b and 0.77 + 2.6i along c."]}, "run_times": {"this_property": ["r²SCAN single point with independent-particle optics (12 atoms, 432 k-points, 188 bands, k·p interpolation between the k-points): 3.5 min on 4 vCPUs (Intel Xeon)."]}}